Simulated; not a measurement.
{"formula": "BaSr4Au2O8", "space_group": "I4/mmm", "property": "Mössbauer parameters", "of": {"nucleus": "197Au"}, "method": {"name": "r²SCAN", "program": "dft", "known_error": "Those of linear gold(I) were 11 to 38% too small, and those of square-planar gold(III) up to 1.9 mm/s off, most of all where the measured one is near zero."}, "notes": ["Spin–orbit coupling is left out, which can move the gradients at and beside Au. In our tests it moved some heavy elements' by next to nothing, and Bi's in Bi₂Se₃ by over half.", "The remaining notes are on the crystal's structure and ground state.", "In our tests on compounds of Rh, Ir, Pd, Pt or Au with oxygen or a halogen, the gap in r²SCAN was typically 30 to 50% narrower than HSE06's, which may itself be too wide."], "values": {"sites": {"Au": {"isomer_shift_mm_per_s": null, "quadrupole_splitting_mm_per_s": 1.9, "Vzz_1e21_V_per_m2": 17.9, "asymmetry": 0, "Vzz_axis": "along c"}}}, "structure": {"cell": {"a": 8.434, "c": 6.584}, "sites": [["Ba", "2a", 0, 0, 0], ["Sr", "8h", 0.2784, 0.2784, 0], ["Au", "4d", 0, 0.5, 0.25], ["O", "16n", 0, 0.2603, 0.2432]], "relaxed_in": "r²SCAN", "starting_structure": "a calculated one, made by putting other elements into a structure from the Materials Project or the Crystallography Open Database and relaxing it with the learned potential PET-OMat"}, "ground_state": {"method": "r²SCAN", "program": "dft", "energy_above_hull_meV_per_atom": 0, "magnetic_order": "none"}, "notes_on_the_results": {"notes": ["The parameters are for atoms at rest. Velocities are for the γ ray of 77.3 keV. The splitting has the sign of eQVzz, for the ground level's tabulated quadrupole moment Q of +547 mb (Stone, IAEA, INDC(NDS)-0833, 2021).", "At Au the isomer shift comes out as +1.86 mm/s.", "By Löwdin's projections in the DFT code, Au's d orbitals hold 9.03 electrons, and dxy + dx²−y² − (dxz + dyz)/2 − dz² is −0.61, with z along the axis of Vzz. These counts move charge from anions to cations, so they compare only between sites with like neighbours, and to about 0.03 electron. A positive imbalance makes Vzz more positive, but uneven p orbitals, which aren't counted, often outweigh it.", "The isomer shift is against a source in Pt, from the density at the nucleus by a straight line that is fitted to the measured shifts of 12 sites. It misses those by nearly a fifth of their range, so the shift isn't given as a value."]}, "run_times": {"this_property": ["r²SCAN single point with electric field gradients (15 atoms, 192 k-points): 16 s on 4 vCPUs (Intel Xeon).", "r²SCAN single point (15 atoms, 192 k-points): 12 s on 4 vCPUs (AMD EPYC).", "Together these used 1.9 vCPU-minutes."]}}